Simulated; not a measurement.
{"formula": "ThP2", "space_group": "Pnma", "property": "surface energy and work function", "of": {"face": "(0 0 1)", "termination": "ThP, with P at 1.11 Å beneath it as cut"}, "method": {"name": "r²SCAN on a slab", "program": "dft", "known_error": "In our r²SCAN tests, work functions were 0.2 eV too low on average and up to 0.7 (37 faces of 16 crystals), and five elements' mean surface energies within 21% of measurement; compounds' are untested."}, "notes": ["The surface stress is rough: in our test on one face of a metal, it went from 0.8 to 1.9 N/m with the mesh and the thickness.", "The cut breaks 21.4 Th–P (2.97 to 3.02 Å) bonds per nm², for the two new faces together.", "The slab is bare and stoichiometric. A learned potential (PET-OMat) chose its cut and starting positions, from which r²SCAN relaxed it. A reconstruction may have been missed, and no other thickness was tried.", "The values leave out spin–orbit coupling.", "The remaining notes are on the crystal's structure and ground state.", "A real form can lie above another if it is made at high pressure or temperature. DFT can also misrank two forms, as r²SCAN puts rutile above anatase, and hcp Co above bcc."], "caution": "Some of these results are doubtful; see the notes after them.", "values": {"surface_energy_J_per_m2": 0.98, "work_function_eV": 4.11, "tensile_surface_stress_averaged_over_directions_N_per_m": -2.9, "outer_atoms_move_out_from_slab_middle_A": {"Th": {"least": -0.68, "greatest": -0.51}, "P": -0.05}}, "structure": {"cell": {"a": 7.246, "b": 3.868, "c": 9.422}, "sites": [["Th", "4c", 0.2007, 0.25, 0.1533], ["P", "4c", 0.0825, 0.25, 0.4612], ["P", "4c", 0.1035, 0.25, 0.8396]], "relaxed_in": "r²SCAN", "starting_structure": "a calculated one from the Materials Project", "slab": {"atoms": 48, "thickness_A": 18.8, "surface_cell": {"a": 7.25, "b": 7.74, "gamma": 90.0}}}, "ground_state": {"method": "r²SCAN", "program": "dft", "energy_above_hull_meV_per_atom": 29, "magnetic_order": "none"}, "notes_on_the_results": {"notes": ["Relaxing forms new P–P bonds of 2.19 Å, and doubles the face's cell.", "It moves P atoms by up to 1.5 Å, so the values are of a face that has rearranged, and may no longer end as it was cut.", "The remaining notes are on the crystal's structure and ground state.", "Another structure of this formula, one built by analogy with a form of UP₂, in space group I4mm, lies 16 meV per atom below the crystal."]}, "run_times": {"this_property": ["The learned potential PET-OMat, first guess at the structure, which DFT may not use (12 atoms): 9 s on 4 vCPUs (AMD EPYC).", "The learned potential PET-OMat, screening and relaxations of candidate slabs, 3 runs (at most 112 atoms): from 35 s (1 face) to 4.5 min (14 faces) on 16 vCPUs, summing to 6.0 min.", "r²SCAN relaxation in a fixed cell, 3 runs (cell with vacuum): from 81 s (24 atoms, 40 k-points, 8 steps) to 2.5 min (72 atoms, 15 k-points, 7 steps) on 16 vCPUs (AMD EPYC), summing to 5.9 min.", "r²SCAN single point, 6 runs: from 19 s (24 atoms, 392 k-points) to 2.5 min (48 atoms, 56 k-points, cell with vacuum) on 16 vCPUs (AMD EPYC), summing to 6.9 min.", "Together these used 5.0 vCPU-hours.", "These runs were for 3 cuts of its faces together."]}}